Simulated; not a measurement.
{"formula": "Ca15NiIr4O24", "space_group": "P2", "property": "orbital make-up of the electronic states", "method": {"name": "r²SCAN+U (U = 2.4 eV on Ni), with Löwdin's projections of the states", "program": "our DFT code", "known_error": "In our tests on eleven compounds of Cr to Ni, VASP's U, which acts on other orbitals than our DFT code's, gave the d states 1 to 9 points more of the valence edge, in one made the lowest empty state another band's, and moved the d states' centre up by up to 0.4 eV and the anion's p down by up to 0.6 in the five where those were compared, while another choice of orbitals often changes a share by 10 to 60% of itself."}, "notes": ["Our DFT code projects the states on free atoms' orbitals, made orthogonal by Löwdin's method, and our own script averages over energy, so counts and shares are approximate.", "A shell's centre is the mean energy of the middle 80% of its filled states, over all its element's atoms, and its marks are the means around their 10% and 90% points. Its count includes its share of the bonds, so a formally empty shell has one too.", "What a shell has below the lowest energy that is counted, as in the 2s bands of N, O and F, is left out, so its count can be short.", "Energies are from the Fermi level, and states are counted down to −12 eV. A shell may have gaps between its marks, so its centre is a mean and needn't be a level. Weight in a distant band can pull a mark far out, and the centre too.", "The U lowers the filled states of the shell that it acts on and raises the empty ones, so these figures depend on its size.", "Densities of states are of both spins, and are converged to about 5%, except beside narrow peaks and in dips. Those at the Fermi level are averaged over about 0.1 eV, so beside a steep edge they take in its tail.", "The rest of the states lies in shells that aren't named, such as most elements' outer s, or in no orbital, as between the atoms. Most metals' empty p shells aren't projected on, so their neighbours' counts and shares take in part of that weight.", "The empty d shell of Ca is projected on for the shares, and not for the counts.", "The d shell of Ca is wide enough to take in part of the neighbours' states, so its weight at the Fermi level can be too high.", "These states are calculated without spin–orbit coupling, which would split Ir 5d.", "The remaining notes are on the crystal's structure and ground state.", "The ground state's band edges weren't searched for again with spin–orbit coupling, so its gap with that may be too wide. The ground state's two gaps alone don't show whether spin–orbit coupling has inverted the bands.", "The magnetic orders were compared without spin–orbit coupling, which is strong on Ir, and can change which is lowest.", "r²SCAN+U can choose the wrong magnetic order, or give one to a crystal that really has none."], "caution": "The crystal's structure or ground state is in some doubt; see the notes after the results.", "values": {"filled_shells": {"Ni 3d": {"electrons_per_atom": 8.2, "centre_eV": -4.38, "lower_mark_eV": -6.5, "upper_mark_eV": -2.4}, "Ir 5d": {"electrons_per_atom": 6.7, "centre_eV": -3.85, "lower_mark_eV": -6.4, "upper_mark_eV": -0.4}, "O 2p": {"electrons_per_atom": 5.2, "centre_eV": -3.74, "lower_mark_eV": -6.1, "upper_mark_eV": -1.8}}, "states_at_the_fermi_level_per_eV_per_atom": 0.095, "mean_states_per_eV_per_atom_in_ranges_from_the_fermi_level": {"−1.5 to 0 eV": 0.3, "−0.3 to 0 eV": 0.19, "0 to 0.3 eV": 0.26, "0 to 1.5 eV": 0.061}, "shares_at_the_fermi_level_percent": {"Ir 5d": 56, "O 2p": 37, "Ca 3d": 4, "the rest": 2}, "states_at_the_fermi_level_per_eV_per_atom_of_its_element": {"Ca 3d": 0.011, "Ni 3d": 0.009, "Ir 5d": 0.59, "O 2p": 0.065}}, "structure": {"cell": {"a": 6.566, "b": 9.219, "c": 9.131, "beta": 91.58}, "sites": [["Ca", "1a", 0, 0, 0], ["Ca", "1a", 0, 0.3639, 0], ["Ca", "1b", 0, 0.5007, 0.5], ["Ca", "1b", 0, 0.8697, 0.5], ["Ca", "1c", 0.5, 0.1404, 0], ["Ca", "1c", 0.5, 0.5065, 0], ["Ca", "1d", 0.5, 0.6491, 0.5], ["Ca", "2e", 0.1367, 0.6835, 0.1814], ["Ca", "2e", 0.1442, 0.1811, 0.6783], ["Ca", "2e", 0.3618, 0.8247, 0.8124], ["Ca", "2e", 0.3661, 0.3218, 0.3223], ["Ni", "1d", 0.5, 0.0065, 0.5], ["Ir", "2e", 0.25, 0.5035, 0.7498], ["Ir", "2e", 0.2516, 0.0048, 0.2524], ["O", "2e", 0.0478, 0.9396, 0.76], ["O", "2e", 0.0465, 0.4349, 0.2587], ["O", "2e", 0.1749, 0.6787, 0.6301], ["O", "2e", 0.1845, 0.1778, 0.1272], ["O", "2e", 0.1918, 0.6128, 0.9346], ["O", "2e", 0.2072, 0.1145, 0.4372], ["O", "2e", 0.3069, 0.3942, 0.5656], ["O", "2e", 0.3083, 0.8915, 0.0684], ["O", "2e", 0.3262, 0.3255, 0.8683], ["O", "2e", 0.3266, 0.8405, 0.3832], ["O", "2e", 0.4519, 0.0629, 0.7208], ["O", "2e", 0.4534, 0.5754, 0.2421]], "relaxed_in": "r²SCAN+U (U = 2.4 eV on Ni)", "starting_structure": "a calculated one from the Materials Project"}, "ground_state": {"method": "r²SCAN+U", "program": "our DFT code", "energy_above_hull_meV_per_atom": 41, "magnetic_order": "ferrimagnetic", "kind_of_order_is_decided_in_this_method": false}, "notes_on_the_results": {"notes": ["Within 1.5 eV of the Fermi level the density of states, per eV and atom and averaged over about 0.1 eV, is highest (0.63) at −0.45 eV. It stays above half of that from −0.88 to −0.23 eV. Within 1.5 eV of the Fermi level it is lowest (0.000) at +1.15 eV.", "The remaining notes are on the crystal's structure and ground state.", "The magnetic order is undecided, since the lowest states are too close to rank with confidence.", "The electrons with a U may settle in several states, and this is the lowest that a search found in this cell.", "The crystal comes out as a metal with its U, which suits insulators: a U favours moments, and an order of charges or orbitals that would open a gap can be missed."]}, "run_times": {"this_property": ["Our DFT code, r²SCAN+U single point with density of states, 2 runs (44 atoms, 96 k-points, 560-point k-mesh for the density of states, spin-polarised): 20 min each on 16 vCPUs (AMD EPYC).", "Of these, the runs added for the analysis of the shells (methods run: r²SCAN+U) used 5.4 vCPU-hours.", "Of these, the runs added for the analysis of the Fermi level (methods run: r²SCAN+U) used 5.4 vCPU-hours.", "A calculation may also rest on runs that weren't added for it."]}}